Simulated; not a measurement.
{"formula": "Cu2CoTeO6", "space_group": "C2/c", "property": "relaxed structure and formation energy", "method": {"name": "r²SCAN+U (U = 2.3 eV on Co)", "program": "dft", "known_error": "On oxides and halides with a U in our tests, it missed measured formation enthalpies by 0.03 eV per atom and volumes by 1% on average. Its competing phases and elements may have used any of our builds. Put on one zero, their energies agreed within 0.13 meV per atom in nine of ten, but about one magnetic run in fifty ended in another state."}, "notes": ["A learned potential took the relaxation's first steps, and DFT finished it. No distortion of lower symmetry was looked for, except any that an order of spins or orbitals brings, so the crystal may be unstable against one.", "The values with spin–orbit coupling rest on a further run, with no atom moved and the spins started along c. All the others leave it out.", "The hull is built from a list of measured and predicted phases of these elements, in the same method. Most of those were relaxed by a learned potential and then loosely by DFT, which in a few left the potential's cell as it was.", "The energies of the metals with a U, and of O₂, F₂ and Cl₂, each have a shift that is fitted to measured formation enthalpies.", "The states at the Fermi level are averaged over about 0.1 eV.", "A label such as O1 counts that element's sites, in the structure's order.", "The formation energy is relative to fcc Cu, Co's fitted energy, trigonal Te and O₂'s fitted energy.", "r²SCAN binds monovalent Cu in oxides too weakly against divalent Cu and the metal, by about 0.1 eV for each Cu atom in our test against measurement. So it makes Cu₂O unstable against CuO and Cu, though the real one is stable.", "r²SCAN+U can choose the wrong magnetic order, or give one to a crystal that really has none."], "caution": "Some of these results are doubtful; see the notes after them.", "structure": {"cell": {"a": 9.915, "b": 9.058, "c": 5.178, "beta": 105.32}, "sites": [["Cu", "8f", 0.1996, 0.1008, 0.3588], ["Co", "4e", 0, 0.4134, 0.25], ["Te", "4e", 0, 0.7672, 0.25], ["O", "8f", 0.1088, 0.4035, 0.6529], ["O", "8f", 0.1078, 0.2549, 0.1157], ["O", "8f", 0.121, 0.0911, 0.6569]], "relaxed_in": "r²SCAN+U (U = 2.3 eV on Co)", "before_relaxation": {"source": "a calculated one from the Alexandria database", "space_group": "C2/c", "cell": {"a": 10.182, "b": 8.844, "c": 5.122, "beta": 100.46}, "sites": [["Cu", "8f", 0.1996, 0.1012, 0.3282], ["Co", "4e", 0, 0.4173, 0.25], ["Te", "4e", 0, 0.7662, 0.25], ["O", "8f", 0.0993, 0.4183, 0.613], ["O", "8f", 0.1027, 0.2662, 0.1122], ["O", "8f", 0.1278, 0.0936, 0.6573]]}}, "values": {"formation_energy_eV_per_atom": -0.995, "energy_above_hull_meV_per_atom": 98, "band_gap_eV": 0.0, "states_at_fermi_level_per_eV_per_atom": 0.1, "unenhanced_sommerfeld_coefficient_mJ_per_K2_per_mol_of_atoms": 0.25, "density_g_per_cm3": 6.07, "volume_Å3_per_atom": 11.21, "magnetic_order": "ferrimagnetic", "kind_of_order_is_decided_in_this_method": true, "net_moment_μB_per_formula_unit": 1.0, "formation_energy_with_spin_orbit_eV_per_atom": -0.988, "band_gap_with_spin_orbit_eV": 0.0, "states_at_fermi_level_with_spin_orbit_per_eV_per_atom": 0.11, "dimensions_of_bonding": 3, "is_polar": false, "nearest_neighbours_Å": {"Te–O": 1.9, "Cu–O": 1.91, "Co–O": 2.02}, "neighbours": {"Cu": "4 O at 1.91 to 2.07 Å [CuO₄ tetrahedron, angles 101 to 130°]", "Co": "6 O (2 at 2.02, 2 at 2.08 and 2 at 2.11 Å) [CoO₆ octahedron, angles 76 to 98°]", "Te": "6 O (2 at 1.90, 2 at 1.92 and 2 at 2.02 Å) [TeO₆ octahedron, angles 80 to 95°]", "O1": "1 Cu at 1.92 Å, 1 Te at 2.02 Å and 2 Co at 2.08 and 2.11 Å", "O2": "1 Te at 1.92 Å, 1 Cu at 1.94 Å and 1 Co at 2.02 Å", "O3": "1 Te at 1.90 Å and 2 Cu at 1.91 and 2.07 Å"}, "shortest_distances_of_other_pairs_Å": {"Co–Co": 3.03, "Cu–Cu": 3.11, "Cu–Co": 3.13}, "lowest_mixture_of_other_formulas": [{"formula": "CoTeO4", "space_group": "P2_1/c", "share_of_atoms": 0.6, "formation_energy_eV_per_atom": -1.258, "structure_is_from": "the Materials Project"}, {"formula": "CuO", "space_group": "C2/c", "share_of_atoms": 0.4, "formation_energy_eV_per_atom": -0.845, "structure_is_from": "the Materials Project"}], "energy_above_that_mixture_meV_per_atom": 98}, "notes_on_the_results": {"notes": ["Through its 4 O, Cu shares corners with 2 Cu (Cu–O–Cu 106°), 3 Co and 4 Te. Through its 6 O, Co shares edges with 2 Co and 3 Te, and corners with 6 Cu. Through its 6 O, Te shares edges with 3 Co, and corners with 8 Cu.", "No other structure of this formula was found to lie lower.", "The gap depends on the magnetic order: on the k-points of the final runs in r²SCAN+U, an order with opposed spins at +4.6 meV per Cu or Co atom has a gap of about 0.3 eV, where the given order has none.", "Occupations of the d shells' natural orbitals, out of 1 for each spin, with U = 2.3 eV on Co: Co, majority 1.00, 0.99 × 2, 0.97, 0.96 and minority 0.99 × 2, 0.15, 0.13, 0.04.", "The electrons with a U may settle in several states, and this is the lowest that a search found in this cell.", "It has no gap, as the valence and conduction bands overlap, by at least 0.21 eV.", "With spin–orbit coupling it has no gap, as the valence and conduction bands, of both spins together, overlap by at least 0.22 eV. Without it there is none, as they overlap by at least 0.21 eV. The two overlaps come from different k-points, so a change in them needn't all be the coupling's.", "The crystal comes out as a metal with its U, which suits insulators: a U favours moments, and an order of charges or orbitals that would open a gap can be missed."]}, "run_times": {"relaxation_and_ground_state": ["The learned potential PET-OMat, first guess at the structure, which DFT may not use (20 atoms): 13 s on 4 vCPUs (AMD EPYC).", "r²SCAN+U single point, 5 runs (20 atoms, spin-polarised): from 16 s (24 k-points, light settings) to 34 s (48 k-points) on 4 vCPUs (AMD EPYC), summing to 1.8 min.", "r²SCAN+U single point, 34 runs: from 10 s (20 atoms, 147 k-points, light settings) to 3.2 min (40 atoms, 96 k-points, spin-polarised) on 16 vCPUs (AMD EPYC), summing to 26 min.", "r²SCAN+U search for the lowest filling of the orbitals, 3 runs (20 atoms, 12 k-points, spin-polarised, light settings): 2.0 to 11 min each on 4 vCPUs (AMD EPYC), summing to 19 min.", "r²SCAN+U relaxation, 11 runs: from 27 s (20 atoms, 168 k-points, spin-polarised, 2 steps) to 7.7 min (40 atoms, 96 k-points, spin-polarised, 11 steps) on 16 vCPUs (AMD EPYC), summing to 25 min.", "r²SCAN+U single point, 2 runs (spin-polarised, light settings): 1.8 min (40 atoms, 72 k-points) and 4.7 min (20 atoms, 147 k-points) on 16 vCPUs (AMD EPYC).", "r²SCAN+U single point with band energies, 3 runs (20 atoms, 384 k-points, spin-polarised): from 36 s (bands at 10 k-points) to 69 s (bands at 298 k-points) on 16 vCPUs (AMD EPYC), summing to 2.4 min.", "r²SCAN+U single point with density of states (20 atoms, 90 k-points, 720-point k-mesh for the density of states, spin-polarised): 34 s on 16 vCPUs (AMD EPYC).", "r²SCAN+U+SOC single point with density of states (20 atoms, 90 k-points, 720-point k-mesh for the density of states): 2.0 min on 16 vCPUs (AMD EPYC).", "r²SCAN+U+SOC single point with band energies (20 atoms, 90 k-points, bands at 17 k-points): 38 s on 16 vCPUs (AMD EPYC).", "Together these used 18 vCPU-hours."]}}